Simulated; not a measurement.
{"film": "amorphous In–Ga oxide (In:Ga = 3:1)", "defect": "an oxygen vacancy", "method": "Plane-wave PAW DFT in VASP 6.6.1, with the potentials In_d, Ga_d_GW, Zn, O and H, at 450 eV, in a periodic amorphous cell of about 72 metal atoms, made self-consistent at the one k-point (¼, ¼, ¼). Each run begins with a rough one in PBEsol, which in a charged cell gives a BRMIX warning, as it starts from neutral atoms. Every run is a single point at a structure that r²SCAN relaxed in our DFT code, in a cell that a learned potential had quenched. A defect's structure is a minimum from a search about one site. It needn't be the lowest there, nor its charge the stable one. The cell has one defect for about 100 O, and a uniform background cancels any charge. Its O are matched to the perfect film's by the least movement, which also names any vacant site, and a distance from the defect is from the nearest of that site and its H. The O K edge is the absorption of X-rays by one O's 1s electron, in the dipole approximation, as the mean of three polarisations. The cell is made self-consistent, without spin, with a whole 1s electron or half of one taken from that O and from the cell, in the meta-GGA r²SCAN or LAK. With that density held, the empty levels are found at four special k-points. A line's energy is its level, plus the cost in total energy of the whole hole in the same functional, plus one constant for each method, which puts crystalline ZnO's highest peak at 537.6 eV, the median of seven published spectra, which span 1.1 eV. Lines are Gaussians, 1 eV wide at half height, and there are no vibrations or excitations of a second electron. Everything is for 528 to 548 eV. The edge is where the cross-section first reaches 0.25 Mb, the mean energy is weighted by it, and a peak is a maximum that stands out by 3% of the highest. An initial-state shift is the depth of r²SCAN's 1s level with no hole, less the mean in the perfect cell. For that, the levels of the half of the atoms that lie furthest from the defect are aligned with the perfect cell's. The O is the hydroxyl's, or at a vacancy the one within 4 Å whose level the vacancy changes most, up or down. It's compared with the O at the same site of the perfect film. A film's spectrum would be the mean over all its O. The initial-state shifts aren't corrected for the charged defect's periodic images or background. In, Ga and Zn count as bonded to O within 2.65, 2.35 and 2.5 Å, and to H within 2.45, 2.2 and 2.25, and H to O within 1.3.", "film's_making": "The film is modelled by 8 cubic, periodic and stoichiometric cells of 180 atoms, with no surface and no hydrogen of their own. A learned potential cooled each from a melt, at 10 K/ps from 1,900 to 700 K, at no pressure. r²SCAN relaxed the cells to zero pressure, though a cube keeps a shear stress of about 1 GPa, and aged them: it put a vacancy (neutral, and +2) or a proton at each O, or a hydride beside each metal atom, relaxed, undid that and relaxed again, and kept any form that was over 0.04 eV lower with no O–O or metal–metal bond. A wider search can still find lower ones. A sputtered or ALD film isn't made so, and its structure may differ.", "known_errors": "At three sites in r²SCAN with a whole hole, a 3×3×3 mesh in place of the four k-points changed the cross-section by 1% on average, and moved the edge and peaks by at most 0.1 eV, though a faint peak can come or go. No larger cell was tried, and no second code has repeated a spectrum.", "lab_check": "Six measured peaks of crystalline β-Ga₂O₃, In₂O₃ and Mg(OH)₂ were compared with our nearest ones. On the scale that we had fixed beforehand, from the highest peaks of ZnO and MgO, r²SCAN's with a whole hole were 1.0 eV off on average, or 30% of the peaks' spacing, which misses our bar of 15%. That matched different peaks of MgO, so after seeing the spectra we set the scale here on ZnO alone. On it the miss is 0.5 eV (15%) with a whole hole in either functional, which is no fresh test. Half a hole does as well on the oxides, but gives no separate first peak in the hydroxide. The heights weren't checked, and we found no measured spectrum of a film like these or of a defect.", "series": "O K edges: oxygen vacancies in amorphous In–Ga oxide (In:Ga = 3:1)", "cell": {"name": "cell 3, site 103", "atoms_with_no_defect": "In54 Ga18 O108", "side_Å": 13.35, "film's_density_g/cm³": 6.51}, "charge": "+2", "metals_about_the_vacant_site_in_the_perfect_film": "In4", "atoms_within_4_Å_of_the_defect_or_described_below,_by_their_numbers_in_this_cell,_xyz_in_Å": "the vacant site: 0.00 0.00 0.00; O 87: -1.83 0.43 -0.45; O 81: 0.35 1.67 0.94; In 10: 1.94 0.35 -0.12; In 27: -1.36 0.59 1.64; In 51: -0.61 0.60 -2.16; O 113: 1.60 -1.89 -0.15; O 104: 0.04 -0.67 2.39; O 152: 1.50 0.36 -2.31; In 14: 0.47 -2.52 1.51; O 127: -0.39 -1.57 -2.60; Ga 57: -3.10 -0.87 -0.14; O 159: -0.33 2.66 -1.88; In 39: -0.67 3.35 0.04; O 124: -2.83 -1.04 1.64; O 166: -0.69 -3.47 0.06; O 111: 2.99 1.24 1.61; In 45: 0.59 -3.20 -1.68; O 177: 2.96 2.23 -0.85; O 174: 2.53 -1.83 2.46; O 106: 3.93 -0.42 -0.53", "about_this_form": ["A wider search in r²SCAN has since found a lower form at this site and charge."], "O": "atom 81", "is": "the most changed O within 4 Å", "neighbours_(and_how_many_O_each_metal_has)": "In at 2.15 Å (5 O), In at 2.16 Å (5 O), In at 2.30 Å (6 O), In at 2.33 Å (6 O)", "from_the_defect_Å": 1.95, "in_the_perfect_film": "In at 2.04 Å (6 O), In at 2.07 Å (6 O), In at 2.12 Å (6 O)", "moved_from_there_Å": 1.35, "initial-state_shift_in_r²SCAN_eV": 0.6, "of_which_the_change_from_the_perfect_film_eV": 1.09, "absorption_in_the_perfect_film": {"cross-section_in_Mb_at_every_0.5_eV_from_528_eV": {"r²SCAN, whole hole": "0.00 0.00 0.00 0.00 0.02 0.05 0.15 0.33 0.50 0.66 0.85 0.96 0.86 0.60 0.55 0.57 0.51 0.55 0.60 0.63 0.66 0.65 0.64 0.72 0.74 0.67 0.62 0.55 0.43 0.37 0.35 0.32 0.27 0.25 0.23 0.24 0.26 0.31 0.42 0.50 0.50", "r²SCAN, half a hole": "0.00 0.00 0.00 0.02 0.05 0.11 0.22 0.34 0.45 0.61 0.80 1.09 1.03 0.75 0.66 0.60 0.61 0.65 0.68 0.71 0.69 0.67 0.76 0.88 0.91 0.88 0.84 0.70 0.57 0.51 0.45 0.38 0.32 0.27 0.26 0.26 0.30 0.38 0.47 0.52 0.54", "LAK, whole hole": "0.00 0.00 0.00 0.00 0.02 0.06 0.16 0.33 0.49 0.65 0.82 0.93 0.87 0.63 0.56 0.55 0.50 0.53 0.56 0.59 0.63 0.63 0.63 0.68 0.70 0.64 0.59 0.54 0.43 0.37 0.35 0.31 0.27 0.25 0.24 0.24 0.26 0.32 0.43 0.49 0.49"}, "peaks_in_eV_(and_Mb)": {"r²SCAN, whole hole": "533.6 (0.96), 535.3 (0.57), 538.1 (0.67), 539.8 (0.74)", "r²SCAN, half a hole": "533.7 (1.13), 537.6 (0.71), 539.8 (0.91)", "LAK, whole hole": "533.6 (0.94), 539.9 (0.70)"}, "edge_eV": {"r²SCAN, whole hole": 531.29, "r²SCAN, half a hole": 531.12, "LAK, whole hole": 531.28}, "mean_energy_eV": {"r²SCAN, whole hole": 538.46, "r²SCAN, half a hole": 538.58, "LAK, whole hole": 538.46}}, "absorption_with_the_defect": {"cross-section_in_Mb_at_every_0.5_eV_from_528_eV": {"r²SCAN, whole hole": "0.00 0.00 0.00 0.00 0.01 0.05 0.21 0.61 1.02 1.15 1.08 0.82 0.53 0.39 0.34 0.36 0.41 0.45 0.47 0.53 0.61 0.69 0.75 0.79 0.75 0.62 0.55 0.50 0.42 0.36 0.33 0.34 0.36 0.37 0.35 0.31 0.33 0.40 0.41 0.38 0.38", "r²SCAN, half a hole": "0.00 0.00 0.00 0.01 0.03 0.11 0.31 0.65 1.02 1.31 1.32 1.01 0.69 0.50 0.42 0.44 0.49 0.51 0.53 0.57 0.68 0.80 0.89 0.93 0.87 0.78 0.72 0.62 0.50 0.42 0.41 0.42 0.43 0.42 0.36 0.37 0.43 0.46 0.44 0.43 0.41", "LAK, whole hole": "0.00 0.00 0.00 0.00 0.01 0.06 0.27 0.70 1.03 1.11 1.02 0.75 0.48 0.37 0.33 0.34 0.40 0.43 0.45 0.50 0.58 0.66 0.71 0.75 0.72 0.60 0.53 0.50 0.43 0.37 0.34 0.34 0.35 0.35 0.34 0.31 0.34 0.40 0.40 0.37 0.36"}, "peaks_in_eV_(and_Mb)": {"r²SCAN, whole hole": "532.5 (1.15), 539.5 (0.79), 544.5 (0.37), 546.8 (0.42)", "r²SCAN, half a hole": "532.7 (1.37), 539.4 (0.93), 546.4 (0.46)", "LAK, whole hole": "532.5 (1.11), 539.6 (0.76), 546.7 (0.41)"}, "edge_eV": {"r²SCAN, whole hole": 531.07, "r²SCAN, half a hole": 530.89, "LAK, whole hole": 530.98}, "mean_energy_eV": {"r²SCAN, whole hole": 538.29, "r²SCAN, half a hole": 538.26, "LAK, whole hole": 538.27}}, "change_from_the_perfect_film_eV": {"edge": {"r²SCAN, whole hole": -0.22, "r²SCAN, half a hole": -0.23, "LAK, whole hole": -0.31}, "mean energy": {"r²SCAN, whole hole": -0.17, "r²SCAN, half a hole": -0.32, "LAK, whole hole": -0.19}}, "run_times": ["r²SCAN ground state, with core levels and field gradients, in VASP, 2 runs (179 to 180 atoms): 660 to 746 s each on 16 vCPUs (AMD EPYC, Intel Xeon).", "r²SCAN single point with a core hole, and its absorption at that density, in VASP, 2 runs (179 to 180 atoms): 2,363 to 2,634 s each on 16 vCPUs (AMD EPYC, Intel Xeon).", "r²SCAN single point with half a core hole, and its absorption at that density, in VASP, 2 runs (179 to 180 atoms): 2,707 to 3,372 s each on 16 vCPUs (AMD EPYC).", "LAK single point with a core hole, and its absorption at that density, in VASP, 2 runs (179 to 180 atoms): 2,252 to 3,794 s each on 16 vCPUs (AMD EPYC, Intel Xeon).", "LAK ground state, with core levels and field gradients, in VASP, 2 runs (179 to 180 atoms): 690 to 847 s each on 16 vCPUs (AMD EPYC, Intel Xeon)."]}